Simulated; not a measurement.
{"series": "The I1 stacking fault on (0 0 0 1) in wurtzite InN, by normal strain", "what_changes": "the normal strain", "about": "These values are gathered from the members' own records, and the series may have further members that aren't given here. A pair of members is compared in the methods that have both. The methods disagree on it if two put it in opposite orders, each by more than any stated margin, and it's otherwise too close to tell if one is within that margin. Signs are counted likewise. A percentage is null where the mean size is within the margin. Agreement between methods doesn't show that they're right.", "quantities": [{"quantity": "the fault's energy, in mJ/m²", "methods_and_checks": [{"for": ["−3% of normal strain", "+3% of normal strain"], "about": "r²SCAN relaxed a member in the DFT code, with plane waves and PAW, and any other functional is a single point on that structure, scaled to its own volume but for HSE06 and TASK. The strain lies along the normal, with the plane's lattice held. Every functional's energy is at r²SCAN's constant normal stress, and counts the work done against that, which is most of the strain's effect, so their agreement on it says little. Against measured intrinsic, I2 and single Shockley faults in 20 semiconductors, the median error was 10% (6 mJ/m²) in r²SCAN, 11% in HSE06, 18% in PBEsol and 29% in LDA. r²SCAN missed by a factor of 1.7 to 4.6 in ZnO, where it was low, and in GaN, InN, BeO, ZnS and ZnSe, where it was high. Other stackings' energies weren't checked. The effect of strain or of carriers hasn't been checked against measurements."}, {"for": ["none"], "about": "r²SCAN relaxed a member in the DFT code, with plane waves and PAW, and any other functional is a single point on that structure, scaled to its own volume but for HSE06 and TASK. Against measured intrinsic, I2 and single Shockley faults in 20 semiconductors, the median error was 10% (6 mJ/m²) in r²SCAN, 11% in HSE06, 18% in PBEsol and 29% in LDA. r²SCAN missed by a factor of 1.7 to 4.6 in ZnO, where it was low, and in GaN, InN, BeO, ZnS and ZnSe, where it was high. Other stackings' energies weren't checked."}], "members": [{"member": "−3% of normal strain", "r2SCAN": 58.9, "HSE06": 69.9, "PBEsol": 49.6, "LDA": 48.3}, {"member": "none", "r2SCAN": 42.0, "HSE06": 50.7, "PBEsol": 34.4, "LDA": 34.3}, {"member": "+3% of normal strain", "r2SCAN": 30.7, "HSE06": 37.2, "PBEsol": 24.1, "LDA": 24.8}], "agreement": {"margin": 2.0, "all methods": {"on_each_member's_sign": {"agree": 3, "disagree": 0}, "on_each_pair's_order": {"agree": 3, "disagree": 0}}, "HSE06 against r2SCAN": {"on_each_member's_sign": {"agree": 3, "disagree": 0}, "on_each_pair's_order": {"agree": 3, "disagree": 0}, "mean_difference": 8.73, "mean_absolute_difference_as_percent_of_the_mean_size": 19.9, "mean_absolute_difference_in_changes_between_members_as_percent_of_their_mean_size": 16.0}, "PBEsol against r2SCAN": {"on_each_member's_sign": {"agree": 3, "disagree": 0}, "on_each_pair's_order": {"agree": 3, "disagree": 0}, "mean_difference": -7.83, "mean_absolute_difference_as_percent_of_the_mean_size": 17.9, "mean_absolute_difference_in_changes_between_members_as_percent_of_their_mean_size": 9.6}, "LDA against r2SCAN": {"on_each_member's_sign": {"agree": 3, "disagree": 0}, "on_each_pair's_order": {"agree": 3, "disagree": 0}, "mean_difference": -8.07, "mean_absolute_difference_as_percent_of_the_mean_size": 18.4, "mean_absolute_difference_in_changes_between_members_as_percent_of_their_mean_size": 16.7}}}, {"quantity": "the narrowing of the gap in the repeated cell, in eV", "methods_and_checks": [{"for": ["−3% of normal strain", "+3% of normal strain"], "about": "Repeating the fault confines an edge that it doesn't bind, which lessens a narrowing or makes it negative. A lone fault has no such part. r²SCAN relaxed a member in the DFT code, with plane waves and PAW, and any other functional is a single point on that structure, scaled to its own volume but for HSE06 and TASK. Against 12 measured falls of an exciton's energy at stacking faults, HSE06's narrowing had a median error of 23% (0.03 eV). It was within 15% for six of seven faults in 4H-SiC and 78% too large for the (4,1) fault, and 31 to 52% too small in GaN, ZnO and GaAs. Other boundaries' levels weren't checked. Cells half as long again moved five narrowings by 0.02 eV (14%) on average, and more than doubled 3C-SiC's, which is polar. The effect of strain or of carriers hasn't been checked against measurements."}, {"for": ["none"], "about": "Repeating the fault confines an edge that it doesn't bind, which lessens a narrowing or makes it negative. A lone fault has no such part. r²SCAN relaxed a member in the DFT code, with plane waves and PAW, and any other functional is a single point on that structure, scaled to its own volume but for HSE06 and TASK. Against 12 measured falls of an exciton's energy at stacking faults, HSE06's narrowing had a median error of 23% (0.03 eV). It was within 15% for six of seven faults in 4H-SiC and 78% too large for the (4,1) fault, and 31 to 52% too small in GaN, ZnO and GaAs. Other boundaries' levels weren't checked. Cells half as long again moved five narrowings by 0.02 eV (14%) on average, and more than doubled 3C-SiC's, which is polar."}], "members": [{"member": "−3% of normal strain", "HSE06": 0.03, "r2SCAN": 0.039, "TASK": 0.032}, {"member": "none", "HSE06": 0.032, "r2SCAN": 0.025, "TASK": 0.036}, {"member": "+3% of normal strain", "HSE06": 0.021, "TASK": 0.023}], "agreement": {"margin": 0.01, "all methods": {"on_each_member's_sign": {"agree": 3, "disagree": 0}, "on_each_pair's_order": {"agree": 1, "disagree": 0, "too_close_to_tell": 2}}, "TASK against HSE06": {"on_each_member's_sign": {"agree": 3, "disagree": 0}, "on_each_pair's_order": {"agree": 1, "disagree": 0, "too_close_to_tell": 2}, "mean_difference": 0.00267, "mean_absolute_difference_as_percent_of_the_mean_size": 9.6, "mean_absolute_difference_in_changes_between_members_as_percent_of_their_mean_size": null}, "r2SCAN against HSE06": {"on_each_member's_sign": {"agree": 2, "disagree": 0}, "on_each_pair's_order": {"agree": 0, "disagree": 0, "too_close_to_tell": 1}, "mean_difference": 0.001, "mean_absolute_difference_as_percent_of_the_mean_size": 25.8, "mean_absolute_difference_in_changes_between_members_as_percent_of_their_mean_size": null}}}]}